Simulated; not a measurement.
{"formula": "Ag2CdSiTe2Se2", "space_group": "Fmm2", "property": "lattice thermal conductivity", "of": {"temperature_K": 300}, "method": {"name": "the phonons' Boltzmann equation with three-phonon, four-phonon and isotope scattering, and wave-like tunnelling between branches, on forces from r²SCAN+rVV10", "program": "The DFT code, phono3py 4.13 and FourPhonon 1.3, with our own scripts for the force constants", "known_error": "In our test of r²SCAN near 300 K on 7 crystals with such strongly damped phonons, it was typically a factor of 1.4 from the measured value, and mostly too low."}, "notes": ["Te and Se are ordered here on sites with like surroundings, over which a real sample may mix them at random. The conductivity is the ordered model's. Scattering by disorder is left out, so the disordered alloy's may be several times lower, above all where it mixes unlike masses.", "The conductivity is a mean over directions, for the perfect lattice as it is at 0 K, whether or not that survives to this temperature.", "The force constants were fitted to the forces in 178 randomly displaced supercells, with Born charges found by perturbation theory with r²SCAN.", "The strongest bonds set the cubic forces' share, which says little of a loosely held atom.", "The carriers' medians are weighted by the heat that each mode carries, and that of the free path needn't be the product of the other two. These medians follow whichever modes still carry the heat, so more scattering can raise them.", "Branches are counted from the lowest at each wavevector.", "The phonons' mesh has 1,260 wavevectors, and a listed mode's share of the heat is that of all its equivalent wavevectors together. The modes nearest Γ also stand for the longer waves that the mesh misses, so their shares, and those of the lowest frequencies, depend on the mesh. The four-phonon rates are sampled at random, so the lifetime and share of a mode that is scattered mostly that way can be far off.", "Tunnelling between branches is in the conductivity, and is left out of the shares of the heat and of the medians.", "Wavevectors q are in the reciprocal axes of the conventional cell.", "The values leave out spin–orbit coupling.", "The remaining notes are on the crystal's structure and ground state.", "r²SCAN+rVV10 puts Cu's and Ag's filled d levels too high, so such a compound's gap is typically 0.6 to 1.1 eV too narrow, and can close."], "caution": "Some of these results are doubtful; see the notes after them.", "values": {"conductivity_W_per_m_K": 0.47, "conductivity_by_axis_W_per_m_K": {"a": 0.56, "b": 0.54, "c": 0.33}, "isotopically_pure_conductivity_W_per_m_K": 0.48, "conductivity_in_100_nm_grains_W_per_m_K": 0.42, "conductivity_by_axis_within_one_100_nm_grain_W_per_m_K": {"a": 0.48, "b": 0.48, "c": 0.3}, "frequency_below_which_heat_is_carried_in_100_nm_grains_cm-1": {"50%": 31, "90%": 90}, "percent_of_heat_by_the_lowest_three_branches_in_100_nm_grains": 47, "lattice_thermal_diffusivity_mm2_per_s": 0.34, "isochoric_heat_capacity_MJ_per_m3_K": 1.4, "heat_carriers": {"median_free_path_nm": 4.3, "median_speed_km_per_s": 1.2, "median_lifetime_ps": 3.5, "percent_of_heat_capacity_that_carries_half_the_heat": 1.4}, "frequency_below_which_heat_is_carried_cm-1": {"50%": 26, "90%": 86}, "percent_of_heat_by_frequency_cm-1": {"0 to 20": 36, "20 to 40": 29, "40 to 60": 12, "60 to 80": 9, "80 to 100": 5, "100 to 120": 3, "over 120": 5}, "percent_of_heat_by_branch": {"1": 18, "2": 29, "3": 6, "4": 6, "5": 7, "6": 8, "7 to 24": 27}, "modes_that_carry_the_most_heat": [{"branch": 1, "at": "q = (1/9, 0, 0)", "equivalent_wavevectors": 2, "frequency_cm-1": 5, "speed_km_per_s": 1.2, "lifetime_ps": 190, "percent_of_heat": 3.3}, {"branch": 2, "at": "q = (1/9, 0, 0)", "equivalent_wavevectors": 2, "frequency_cm-1": 9, "speed_km_per_s": 2.0, "lifetime_ps": 58, "percent_of_heat": 2.8}, {"branch": 2, "at": "q = (1/9, 1/7, 0)", "equivalent_wavevectors": 4, "frequency_cm-1": 12, "speed_km_per_s": 1.7, "lifetime_ps": 35, "percent_of_heat": 2.7}, {"branch": 2, "at": "q = (0, 1/7, 0)", "equivalent_wavevectors": 2, "frequency_cm-1": 10, "speed_km_per_s": 1.9, "lifetime_ps": 39, "percent_of_heat": 2.3}, {"branch": 1, "at": "q = (1/9, 1/7, 1/5)", "equivalent_wavevectors": 8, "frequency_cm-1": 11, "speed_km_per_s": 1.2, "lifetime_ps": 33, "percent_of_heat": 2.2}, {"branch": 4, "at": "q = (0, 1/7, 0)", "equivalent_wavevectors": 2, "frequency_cm-1": 20, "speed_km_per_s": 3.5, "lifetime_ps": 10, "percent_of_heat": 2.1}, {"branch": 2, "at": "q = (0, 1/7, 1/5)", "equivalent_wavevectors": 4, "frequency_cm-1": 11, "speed_km_per_s": 1.2, "lifetime_ps": 44, "percent_of_heat": 1.9}, {"branch": 1, "at": "q = (1/9, 0, 1/5)", "equivalent_wavevectors": 4, "frequency_cm-1": 9, "speed_km_per_s": 1.4, "lifetime_ps": 36, "percent_of_heat": 1.8}], "heat_capacity_weighted_anharmonic_linewidth_percent_of_frequency": 7.5, "cubic_forces_at_classical_thermal_displacements_percent_of_harmonic": 23, "four_phonon_percent_of_heat_carrying_phonons_scattering": 31, "tunnelling_percent_of_conductivity": 26}, "structure": {"cell": {"a": 8.439, "b": 8.712, "c": 12.215}, "sites": [["Ag", "8b", 0.25, 0.25, 0], ["Cd", "4a", 0, 0, 0.2311], ["Si", "4a", 0, 0, 0.7289], ["Te", "8c", 0, 0.2275, 0.8553], ["Se", "8d", 0.2205, 0, 0.6175]], "relaxed_in": "r²SCAN+rVV10", "starting_structure": "a calculated one from the Open Quantum Materials Database"}, "ground_state": {"method": "r²SCAN+rVV10", "program": "dft", "energy_above_hull_meV_per_atom": 70, "magnetic_order": "none"}, "notes_on_the_results": {"notes": ["The conductivity would be 50% higher without four-phonon scattering, and 1% lower in the relaxation-time approximation.", "Our own correction for the longest sound waves, which phono3py's mesh samples poorly, gives 8% of the conductivity.", "The grains' walls are taken to scatter every phonon. The conductivity in grains includes 0.12 W/(m K) of tunnelling, which was calculated again with the walls' scattering added to the modes' widths. The values by axis within one grain include tunnelling.", "Tunnelling isn't calculated again for the mean values without four-phonon scattering and with one isotope of each element, but is held at 0.12 W/(m K).", "By the fitted force constants, the lowest optical mode at Γ is 18 cm⁻¹, moving the atoms mostly along a, with 38% of its kinetic energy on Cd, 27% on Ag, 23% on Se and 11% on Te; and the lowest mode of the waves that double the cell, at the zone-boundary point q = (0, 1, 0), is 14 cm⁻¹, with 60% of its kinetic energy on Ag and 32% on Te. Under 40 cm⁻¹ the fit can be off by tens of cm⁻¹, and can hide a weak instability. A mode can be low because its atoms are heavy, so these shares needn't show which atom is held most loosely.", "At 300 K its phonons are strongly damped. Heat then also shifts their frequencies, which is left out, and can change the value by a third or more.", "A separate calculation of its harmonic spectrum, by frozen waves, found no imaginary mode at its own wavevectors."]}, "run_times": {"this_property": ["Drawing of randomly displaced supercells: 1 s on 4 vCPUs (Intel Xeon).", "r²SCAN+rVV10 single point, 182 runs: from 13 s (24 atoms, 32 k-points) to 2.4 min (40 atoms, 32 k-points) on 16 vCPUs, summing to 1.7 h.", "r²SCAN DFPT permittivity and Born charges with their ground state (8 atoms, 180 k-points, further k-points of its own for the field's response): 79 s on 16 vCPUs (AMD EPYC).", "phono3py and FourPhonon, phonon Boltzmann transport with three-phonon scattering and randomly sampled four-phonon processes, after a fit of force constants to given forces (8 atoms, 1,260 three-phonon q-points): 2.6 min on 16 vCPUs (AMD EPYC).", "Together these used 28 vCPU-hours."]}}